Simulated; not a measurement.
{"what": "The passage of one Sb atom through graphene with a divacancy whose 4 rim atoms are replaced by N.", "series": ["Metals through graphene with a divacancy whose 4 rim atoms are replaced by N (the metal changes)", "Sb through openings in graphene (the opening changes)"], "method": "Plane-wave PAW DFT in our DFT code, with a smooth cutoff about 510 eV, Gaussian smearing of 0.05 eV, a dipole correction and a search for lower electronic states at each minimum and top. Structures, and every value that names no other method, are from r²SCAN+rVV10 on a shifted 2×2 k-mesh, at its own lattice constant. The values of HSE06+rVV10, rev-vdW-DF2, RPBE are single points at those structures, and not their own minima or saddles. HSE06's rVV10 has our DFT code's own fitted damping. RPBE has no dispersion. VASP 6.6.1 repeated r²SCAN+rVV10's single points with its own PAW datasets, at 600 eV. Each value under energies includes the change that r²SCAN+rVV10 gave on a shifted 4×4 k-mesh. The periodic cell is neutral, with one guest, and the sheet free-standing, with no substrate, metal film or field. Energies are static, with no zero-point or thermal terms, and with collinear spin and no spin–orbit coupling.", "search": "The learned potential PET-MAD-S 1.6 proposed the structures: it dropped the atom on up to ten spots of each face (or of one, where they're alike) and put it at 16 random places in the sheet, all within 2.5 Å of the defect's middle, and relaxed 15 ways through, of which 1 had its minima relaxed in DFT. The minima and tops given here were then relaxed in r²SCAN+rVV10, with every atom free and the cell fixed, the tops by a climbing elastic band. The atom was also dropped into the widest channel in r²SCAN+rVV10 itself. The path is the lowest over all those hops, which may be joined through copies by symmetry. Hops that looked far lower than the highest weren't climbed. No path was tried on which the atom stays behind in place of one of the sheet's, so a lower route may exist.", "lab_check": "The barriers are unchecked, as we found no measured one for a metal's passage through a known opening. Against related measurements, mostly on supported sheets or bulk crystals, r²SCAN+rVV10 missed two of our marks. Taking a top under the free atom's energy plus 0.3 eV as passable, it gave 4 of 5 reported outcomes (3 of them inferred with DFT's help), but not the only one that was blocked, Au at bilayer silica. For K on graphene it gave a binding 46% (0.46 eV) stronger, and a height just over 7% lower, than those on graphite, against marks of 25% and 7%. It met our marks on 6 bond lengths in graphene's holes (1.2% off on average; 4 are EXAFS fits of N-doped carbon powders) and on adatoms' sites and magnetism (5 of 6 right, but not Co's site).", "known_errors": "The search can miss a lower path or minimum. A second one, with other random starts and twice the effort, moved 5 of 58 random cases' barriers by over 0.1 eV: one down by 0.4 eV (53%), and four up by 8 to 14%. Another learned potential led DFT to a barrier over 0.1 eV lower in 2 of 27 (by 4 to 5%), and to such a deeper minimum in 1 of 28 (by 7% of its binding). Cells about twice as large moved 10 barriers by 0.05 eV on average (1.5% of their mean, but 45% of the smallest), and their binding energies by up to 7%, though the cases that depend most on the k-mesh weren't among them. In 4 cases VASP, on the same structures, differed by up to 0.02 eV in the barrier (at most 8%) and up to 0.13 eV in the binding energy (29% of that one).", "definitions": "A minimum counts if the guest has pulled none of the sheet's atoms from its place and lies within 3.3 Å of the defect's axis, or else only where no other was found. A landing is the lowest such one that an atom dropped from that side relaxed into, which can lie within the sheet, or at which the proposed paths stopped at over 0.5 Å from the middle on that side, if the way from there has the same top. A barrier is the path's top over that landing, so it leaves out the energy to get away again afterwards. The binding energy is the free atom's and the empty sheet's, less that of the deepest minimum that counts, which needn't lie on the path. A height is over the sheet's middle plane, as that lies about the atom. The solid metal is rhombohedral Sb.", "empty_sheet": {"cell": "C66N4", "unstrained_lattice_constant_A": 2.455, "faces_are_alike": true, "widest_straight_channel_radius_to_the_nuclei_A": 1.92, "buckling_A": 0.3, "cell_moment_muB": {"r²SCAN+rVV10": 0.0, "HSE06+rVV10": 0.0, "rev-vdW-DF2": 0.0, "RPBE": 0.0, "r²SCAN+rVV10 in VASP": 0.0}, "work_function_of_the_upper_face_eV": 4.51, "about": "This is the lowest form that was found from starts near the plain cut. One whose atoms have hopped to other sites could be lower.", "largest_move_as_the_opening_relaxed_A": 0.17}, "free_atom_moment_muB": {"r²SCAN+rVV10": 3.0, "HSE06+rVV10": 3.0, "rev-vdW-DF2": 3.0, "RPBE": 3.0, "r²SCAN+rVV10 in VASP": 3.0}, "energies": {"barrier_from_above_eV": {"r²SCAN+rVV10": 3.48, "HSE06+rVV10": 3.53, "rev-vdW-DF2": 3.32, "RPBE": 3.3, "r²SCAN+rVV10 in VASP": 3.48}, "binding_energy_eV": {"r²SCAN+rVV10": 3.59, "HSE06+rVV10": 3.62, "rev-vdW-DF2": 3.7, "RPBE": 2.6, "r²SCAN+rVV10 in VASP": 3.57}, "top_over_the_free_atom_eV": {"r²SCAN+rVV10": -0.11, "HSE06+rVV10": -0.09, "rev-vdW-DF2": -0.38, "RPBE": 0.7, "r²SCAN+rVV10 in VASP": -0.09}, "deepest_minimum_over_the_solid_metal_eV": {"r²SCAN+rVV10": -0.8}, "top_over_the_solid_metal_eV": {"r²SCAN+rVV10": 2.68}, "deepest_minimum_over_an_adatom_on_the_perfect_sheet_eV": {"r²SCAN+rVV10": -3.42, "HSE06+rVV10": -3.43, "rev-vdW-DF2": -3.52, "RPBE": -2.69}, "top_over_an_adatom_on_the_perfect_sheet_eV": {"r²SCAN+rVV10": 0.06, "HSE06+rVV10": 0.1, "rev-vdW-DF2": -0.2, "RPBE": 0.61}}, "agreement": {"barrier_from_above": "The 4 functionals span 0.23 eV (7% of r²SCAN+rVV10's value), and agree on the sign.", "binding_energy": "The 4 functionals span 1.10 eV (31% of r²SCAN+rVV10's value), and agree on the sign.", "top_over_the_free_atom": "The 4 functionals span 1.08 eV (982% of r²SCAN+rVV10's value), and differ in sign."}, "rates": {"about": "log₁₀ of the passages a second of an atom at the upper landing, by Arrhenius's law with an assumed, and not calculated, attempt frequency of 10¹³ per second. It leaves out getting away on the far side, and the atom's leaving by easier ways.", "at_100_C": {"r²SCAN+rVV10": -34.0, "HSE06+rVV10": -34.7, "rev-vdW-DF2": -31.8, "RPBE": -31.6, "spread_in_decades": 3.1}, "at_400_C": {"r²SCAN+rVV10": -13.1, "HSE06+rVV10": -13.4, "rev-vdW-DF2": -11.9, "RPBE": -11.7, "spread_in_decades": 1.7}}, "landing_from_above": {"height_A": 1.05, "nearest_neighbours_A": {"N": [2.14, 2.14, 2.14, 2.14]}, "guest_hirshfeld_moment_muB": 0.0, "guest_bader_charge_e": 1.77, "largest_move_of_a_sheet_atom_A": 0.33, "cell_moment_muB": {"r²SCAN+rVV10": 0.0, "HSE06+rVV10": 0.0, "rev-vdW-DF2": 0.0, "RPBE": 0.0, "r²SCAN+rVV10 in VASP": 0.0}, "work_function_of_the_upper_face_eV": 3.6}, "top_of_the_path": {"height_A": 0.0, "nearest_neighbours_A": {"N": [2.11, 2.11, 2.11, 2.11]}, "guest_hirshfeld_moment_muB": 0.72, "guest_bader_charge_e": 1.46, "largest_move_of_a_sheet_atom_A": 0.54, "cell_moment_muB": {"r²SCAN+rVV10": 1.0, "HSE06+rVV10": 1.0, "rev-vdW-DF2": 0.98, "RPBE": 1.0, "r²SCAN+rVV10 in VASP": 1.0}, "work_function_of_the_upper_face_eV": 3.97, "energy_of_bending_the_sheet_alone_eV": 1.79}, "path": {"about": "From above to below, in r²SCAN+rVV10, without the finer mesh. Energies count from the landing from above, and the images' include the smearing's entropy.", "steps": [{"minimum_eV": 0.0, "height_A": 1.05, "nearest_neighbours_A": {"N": [2.14, 2.14, 2.14, 2.14]}}, {"hop": "climbed", "top_eV": 3.55, "images_height_A": [1.05, 0.98, 0.0, -0.98, -1.05], "images_eV": [0.0, 0.22, 3.55, 0.22, 0.0], "images_cell_moment_muB": [0.0, 0.0, 1.0, 0.0, 0.0]}, {"minimum_eV": 0.0, "height_A": -1.05, "nearest_neighbours_A": {"N": [2.14, 2.14, 2.14, 2.14]}}], "crosses_this_far_from_the_axis_A": 0.0}, "structures": {"about": "Cartesian positions in Å, from r²SCAN+rVV10, of the guest and of 24 of the sheet's atoms about its way.", "cell": [[14.728, 0.0, 0.0], [-7.364, 12.755, 0.0], [0.0, 0.0, 14.0]], "empty": ["C -1.75 2.47 -0.07", "N -0.57 1.83 -0.15", "C -1.82 3.90 -0.04", "C 1.82 -3.90 0.04", "N 0.57 -1.83 0.15", "C 1.75 -2.47 0.06", "N 1.87 0.43 -0.15", "C 3.02 -0.27 -0.07", "C 0.58 2.49 -0.12", "C 1.87 1.75 -0.12", "C 0.62 3.91 -0.06", "C 2.99 -1.72 0.00", "C 4.29 0.38 -0.04", "C 3.08 2.50 -0.06", "C -4.29 -0.38 0.04", "C -4.30 -1.79 0.05", "C -3.08 -2.50 0.06", "C -3.02 0.27 0.06", "N -1.87 -0.43 0.15", "C -2.99 1.72 0.00", "C -0.62 -3.91 0.06", "C 0.60 -4.62 0.04", "C -1.87 -1.75 0.12", "C -0.58 -2.49 0.12"], "landing_from_above": ["Sb 0.01 0.01 1.16", "C -1.75 2.46 0.14", "N -0.52 1.84 0.17", "C -1.81 3.89 0.04", "C 1.81 -3.89 0.07", "N 0.52 -1.84 0.21", "C 1.75 -2.46 0.16", "N 1.85 0.47 0.17", "C 3.01 -0.29 0.14", "C 0.65 2.55 0.02", "C 1.88 1.84 0.02", "C 0.64 3.94 -0.09", "C 2.98 -1.72 0.17", "C 4.27 0.38 0.04", "C 3.09 2.52 -0.09", "C -4.27 -0.38 0.07", "C -4.31 -1.80 0.00", "C -3.09 -2.52 -0.04", "C -3.01 0.29 0.16", "N -1.85 -0.47 0.21", "C -2.98 1.72 0.17", "C -0.64 -3.94 -0.04", "C 0.60 -4.63 0.00", "C -1.88 -1.84 0.07", "C -0.65 -2.55 0.07"], "top_of_the_path": ["Sb 0.00 0.00 0.00", "C -1.77 2.50 -0.27", "N -0.56 1.93 -0.62", "C -1.82 3.91 -0.22", "C 1.82 -3.91 0.22", "N 0.56 -1.93 0.63", "C 1.77 -2.50 0.27", "N 1.96 0.48 -0.62", "C 3.04 -0.28 -0.27", "C 0.66 2.59 -0.64", "C 1.91 1.86 -0.64", "C 0.65 3.97 -0.44", "C 2.97 -1.71 0.00", "C 4.29 0.38 -0.22", "C 3.11 2.55 -0.44", "C -4.29 -0.38 0.22", "C -4.32 -1.80 0.30", "C -3.11 -2.55 0.44", "C -3.04 0.28 0.27", "N -1.96 -0.48 0.63", "C -2.97 1.71 0.00", "C -0.65 -3.97 0.44", "C 0.60 -4.64 0.30", "C -1.91 -1.86 0.64", "C -0.66 -2.59 0.64"]}, "run_times": ["relaxation with r²SCAN+rVV10 in our DFT code (2 atoms): 4 s on 8 vCPUs (AMD EPYC).", "starting structures, relaxed by the learned potential PET-MAD-S 1.6 (70 atoms): 80 s on 4 vCPUs (AMD EPYC).", "r²SCAN+rVV10 relaxations in our DFT code, with searches for lower electronic states, 7 runs (70 to 71 atoms): 123 to 247 s each on 16 vCPUs (AMD EPYC).", "a search for resting places and paths, by the learned potential PET-MAD-S 1.6 (71 atoms): 286 s on 8 vCPUs (AMD EPYC).", "r²SCAN+rVV10 climbing elastic band in our DFT code, with a search for lower electronic states at its top, 4 runs (71 atoms): 495 to 1,231 s each on 16 vCPUs (AMD EPYC).", "single points in our DFT code, with searches for lower electronic states, by r²SCAN+rVV10, rev-vdW-DF2, RPBE, 4 runs (1 to 71 atoms): 46 to 462 s each on 16 vCPUs (AMD EPYC).", "HSE06+rVV10 single point in our DFT code, started from r²SCAN+rVV10's, with searches for lower electronic states, 3 runs (70 to 71 atoms): 27 to 43 s each on one H200.", "single points in our DFT code, with searches for lower electronic states, by r²SCAN+rVV10 (70 atoms): 141 s on 16 vCPUs (AMD EPYC).", "HSE06+rVV10 single point in our DFT code, started from r²SCAN+rVV10's, with searches for lower electronic states (1 atoms): 23 s on one H100.", "r²SCAN+rVV10 relaxation of the solid metal in our DFT code (2 atoms): 12 s on 8 vCPUs (AMD EPYC)."]}